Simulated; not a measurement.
{"formula": "RbPaTe2Cl", "space_group": "P2_1/m", "property": "refractive index and optical absorption", "method": {"name": "r²SCAN+rVV10 by independent particles, moved to HSE06's gap, without excitons, local fields, phonons or spin–orbit coupling", "program": "dft", "known_error": "We have no test on magnets, and in our tests on 54 other crystals with direct gaps over 1.2 eV, it missed the refractive index measured below the gap by 3% on average."}, "notes": ["Spin–orbit coupling, which is left out, splits a partly filled f shell, and may change the gap and this spectrum markedly.", "The onsets share the error of HSE06's gap. We have no test on such magnets, and in our tests on four magnetic dioxides of actinides HSE06 missed the measured gap by 0.3 eV on average.", "The remaining notes are on the crystal's structure and ground state.", "Few compounds of Pa have been made, so a missing competing phase is likelier than usual.", "A partly filled 5f shell has several states in r²SCAN, and a calculation can end in one that is up to 0.1 eV per atom above the lowest, with another gap and another ranking of the magnetic orders.", "r²SCAN puts the filled 5f levels of protactinium too high and the empty ones too low, so the real gap may be much wider than r²SCAN's.", "With spin–orbit coupling a gap in r²SCAN+rVV10 is usually too narrow, so it needn't be nearer the real one than the gap without.", "r²SCAN+rVV10 can choose the wrong magnetic order, or give one to a crystal that really has none."], "caution": "Some of these results are doubtful; see the notes after them.", "structure": {"cell": {"a": 9.254, "b": 4.501, "c": 9.688, "beta": 106.24}, "sites": [["Rb", "2e", 0.2087, 0.25, 0.304], ["Pa", "2e", 0.3371, 0.25, 0.8132], ["Te", "2e", 0.6248, 0.25, 0.3832], ["Te", "2e", 0.6876, 0.25, 0.9672], ["Cl", "2e", 0.0431, 0.25, 0.7052]], "relaxed_in": "r²SCAN+rVV10", "starting_structure": "a calculated one from the Alexandria database"}, "values": {"refractive_index_at_long_wavelengths": 2.17, "electronic_permittivity": 4.7, "refractive_index_at_589_nm": 2.3, "refractive_index_at_589_nm_by_polarisation": {"at 3° from a": 2.11, "nearly perpendicular to the ab plane": 2.28, "along b": 2.49}, "birefringence_at_long_wavelengths": 0.299, "birefringence_at_589_nm": 0.378, "abbe_number": null, "onset_of_direct_absorption_at_1_per_μm_eV": 2.39, "onset_above_band_gap_eV": 0.13, "onset_of_direct_absorption_at_10_per_μm_eV": 3.75, "direct_absorption_at_589_nm_per_μm": 0, "efficiency_of_an_ideal_solar_cell_0.5_μm_thick_by_direct_absorption_percent": 10.4}, "ground_state": {"method": "r²SCAN+rVV10", "program": "dft", "energy_above_hull_meV_per_atom": 23, "magnetic_order": "antiferromagnetic"}, "notes_on_the_results": {"notes": ["Every transition is moved up by 1.56 eV, which makes the least direct gap 2.33 eV, as in HSE06. The band gap in HSE06 is 2.25 eV, and without phonons nothing is absorbed between the two.", "The transition across r²SCAN+rVV10's least direct gap is forbidden or nearly so: its Kane energy 2|p|²/m is under 0.01 eV. The first transition at that point whose mean Kane energy is 1 eV or more lies 2.35 eV higher.", "Some polarisation reaches 1 per μm at 2.36 eV, and each has done so by 2.95 eV. But they don't all reach it at once until 3.64 eV.", "Up to 9 eV, the mean ε₂, smoothed by 0.1 eV, has peaks of 0.33 at 2.6 eV, 6.8 at 4.6 eV and 6.4 at 8.2 eV.", "The mean index rises by 0.0836 from 656 to 486 nm, for an Abbe number of 15.5, which doesn't count, since the crystal absorbs at or near those wavelengths.", "Sunlight (AM1.5G) offers 9.7 mA/cm² above the band gap of 2.25 eV, of which a film 500 nm thick on a mirror, with no reflection at its front, absorbs 5.9 by direct transitions. With only the radiative loss of a perfect absorber with that gap, a film's efficiency would be 10.4%. That is as uncertain as the absorption near the edge.", "The shift exceeds the gap that it corrects, so the strength of the absorption near the edge is uncertain. Where that absorption is strong, the index is uncertain too, even at long wavelengths. In a magnet one shift for all transitions is crude, and those within an ion's own shell, which colour many such crystals, are missing. With Pa, spin–orbit coupling could lower the edge by anything from almost nothing to about 1.2 eV, and no value from this spectrum is corrected for that. If p, d or f levels of Pa and Te form a band edge, spin–orbit coupling mixes them, which can brighten a weak or forbidden transition, though not one that parity forbids, and can shrink the spread between polarisations. r²SCAN+rVV10 misplaces the f levels of Pa, so the transitions from or to them are unreliable.", "The remaining notes are on the crystal's structure and ground state.", "The crystal's relaxation moved far from the starting structure.", "The ground state's moments on protactinium are the spins alone, without the orbital moments that spin–orbit coupling brings. The real moments on protactinium, and their order, may be quite different, or they may vanish."]}, "run_times": {"this_property": ["HSE06 single point with band energies, 2 runs (20 atoms, 12 k-points, bands at 6 k-points, spin-polarised): 18 to 31 min each on 32 vCPUs (Intel Xeon).", "PBEsol+U single point, 2 runs (20 atoms, 4 k-points, spin-polarised): 25 s to 7.3 min each on 4 vCPUs (Intel Xeon).", "PBEsol+U search for the lowest filling of the orbitals (20 atoms, 4 k-points, spin-polarised, light settings): 5.5 min on 4 vCPUs (Intel Xeon).", "r²SCAN+rVV10 single point with independent-particle optics, 2 runs (20 atoms, 48 k-points, spin-polarised): 10 min (1 k-point for the optics, 83 empty bands) and 89 min (178 empty bands, k·p interpolation between the k-points) on 16 vCPUs (Intel Xeon).", "Together these used 53 vCPU-hours."]}}